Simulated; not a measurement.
{"formula": "Zr2TiNi2Pd2As4", "space_group": "Pm", "property": "relaxed structure and formation energy", "method": {"name": "r²SCAN", "program": "dft", "known_error": "On compounds other than oxides and halides in our tests, it missed measured formation enthalpies by 0.06 eV per atom and volumes by 1.6% on average. Its competing phases and elements may have used any of our builds. Put on one zero, their energies agreed within 0.13 meV per atom in nine of ten, but about one magnetic run in fifty ended in another state."}, "notes": ["A learned potential took the relaxation's first steps, and DFT finished it. No distortion of lower symmetry was looked for, except any that an order of spins or orbitals brings, so the crystal may be unstable against one.", "The hull is built from a list of measured and predicted phases of these elements, in the same method. Most of those were relaxed by a learned potential and then loosely by DFT, which in a few left the potential's cell as it was.", "In our tests the cohesive energies of 22 transition metals missed by 0.4 eV per atom on average, and a compound carries its elements' errors in proportion.", "The states at the Fermi level are averaged over about 0.1 eV.", "A label such as Zr1 counts that element's sites, in the structure's order.", "The formation energy is relative to ω-Zr (lower in r²SCAN than its usual form), ω-Ti (lower in r²SCAN than its usual form), ferromagnetic fcc Ni, fcc Pd (ferromagnetic in r²SCAN, unlike the real metal; the moments lower that metal by about 10 meV per Pd atom) and black As (not its usual form).", "Our list of phases has no other structure of this formula, so none was compared."], "values": {"formation_energy_eV_per_atom": -0.827, "energy_above_hull_meV_per_atom": 44, "cohesive_energy_eV_per_atom": 4.92, "band_gap_eV": 0.0, "states_at_fermi_level_per_eV_per_atom": 0.2, "unenhanced_sommerfeld_coefficient_mJ_per_K2_per_mol_of_atoms": 0.48, "density_g_per_cm3": 7.82, "volume_Å3_per_atom": 16.61, "magnetic_order": "none", "dimensions_of_bonding": 3, "is_polar": true, "nearest_neighbours_Å": {"Ni–As": 2.31, "Pd–As": 2.52, "Ti–As": 2.65, "Zr–As": 2.67}, "neighbours": {"Zr1": "5 As (1 at 2.67, 2 at 2.69 and 2 at 2.89 Å), 2 Ni at 2.88 and 3.15 Å, 4 Pd (2 at 2.98 and 2 at 3.01 Å) and 2 Zr at 3.42 and 3.48 Å", "Zr2": "5 As (2 at 2.75, 1 at 2.78 and 2 at 2.92 Å), 2 Ni at 2.83 and 3.08 Å, 4 Pd (2 at 2.93 and 2 at 2.95 Å), 2 Ti at 3.35 Å and 2 Zr at 3.42 and 3.48 Å", "Ti": "5 As (1 at 2.65, 2 at 2.67 and 2 at 2.73 Å), 2 Pd at 2.79 and 3.08 Å, 4 Ni (2 at 2.80 and 2 at 3.09 Å) and 2 Zr at 3.35 Å [1 more As at 3.42 Å]", "Ni1": "4 As (1 at 2.32, 2 at 2.37 and 1 at 2.57 Å), 2 Pd at 2.70 Å, 2 Ti at 2.80 Å and 2 Zr at 2.83 and 3.15 Å", "Ni2": "4 As (1 at 2.31, 2 at 2.33 and 1 at 2.62 Å), 2 Pd at 2.80 Å, 2 Zr at 2.88 and 3.08 Å and 2 Ti at 3.09 Å", "Pd1 and Pd2": "4 As at 2.52 to 2.64 Å, 2 Ni at 2.70 to 2.80 Å, 4 Zr at 2.93 to 3.01 Å and 1 Ti at 2.79 to 3.08 Å [PdAs₄ tetrahedron, angles 96 to 121°]", "As1": "2 Ni at 2.32 and 2.62 Å, 2 Pd at 2.52 Å, 2 Ti at 2.67 Å and 1 Zr at 2.78 Å", "As2": "2 Ni at 2.31 and 2.57 Å, 2 Pd at 2.57 Å, 1 Zr at 2.67 Å and 2 Ti at 2.73 Å", "As3": "2 Ni at 2.37 Å, 2 Pd at 2.58 and 2.64 Å and 4 Zr (2 at 2.69 and 2 at 2.92 Å)", "As4": "2 Ni at 2.33 Å, 2 Pd at 2.55 and 2.59 Å, 1 Ti at 2.65 Å and 4 Zr (2 at 2.75 and 2 at 2.89 Å)"}, "shortest_distances_of_other_pairs_Å": {"Ti–Ti": 3.83, "Ni–Ni": 3.83, "Pd–Pd": 3.83}, "lowest_mixture_of_other_formulas": [{"formula": "Zr3Pd4As4", "space_group": "Pm", "share_of_atoms": 0.485, "formation_energy_eV_per_atom": -0.934, "structure_is_from": "OQMD"}, {"formula": "Ti3Ni4As4", "space_group": "Pm", "share_of_atoms": 0.333, "formation_energy_eV_per_atom": -0.76, "structure_is_from": "OQMD"}, {"formula": "Zr2Ni3As3", "space_group": "Pnma", "share_of_atoms": 0.147, "formation_energy_eV_per_atom": -0.861, "structure_is_from": "OQMD"}, {"formula": "Zr2NiAs2", "space_group": "P6_3/mmc", "share_of_atoms": 0.028, "formation_energy_eV_per_atom": -1.142, "structure_is_from": "the Materials Project"}, {"formula": "ZrPd3", "space_group": "P6_3/mmc", "share_of_atoms": 0.007, "formation_energy_eV_per_atom": -0.847, "structure_is_from": "the Materials Project"}], "energy_above_that_mixture_meV_per_atom": 44}, "structure": {"cell": {"a": 6.526, "b": 3.831, "c": 7.31, "beta": 89.83}, "sites": [["Zr", "1a", 0, 0, 0], ["Zr", "1a", 0.4951, 0, 0.1532], ["Ti", "1b", 0.5554, 0.5, 0.5259], ["Ni", "1a", 0.4114, 0, 0.7734], ["Ni", "1a", 0.8906, 0, 0.3819], ["Pd", "1b", 0.1789, 0.5, 0.2739], ["Pd", "1b", 0.671, 0.5, 0.8929], ["As", "1a", 0.2759, 0, 0.4796], ["As", "1a", 0.7923, 0, 0.6855], ["As", "1b", 0.2773, 0.5, 0.9234], ["As", "1b", 0.7859, 0.5, 0.2266]], "relaxed_in": "r²SCAN", "before_relaxation": {"source": "a calculated one from the Open Quantum Materials Database", "space_group": "Pm", "cell": {"a": 6.521, "b": 3.854, "c": 7.39, "beta": 90.01}, "sites": [["Zr", "1a", 0, 0, 0], ["Zr", "1a", 0.4942, 0, 0.1502], ["Ti", "1b", 0.5585, 0.5, 0.5211], ["Ni", "1a", 0.4112, 0, 0.77], ["Ni", "1a", 0.8903, 0, 0.3804], ["Pd", "1b", 0.1794, 0.5, 0.2729], ["Pd", "1b", 0.6718, 0.5, 0.8873], ["As", "1a", 0.2756, 0, 0.4775], ["As", "1a", 0.7981, 0, 0.6828], ["As", "1b", 0.2761, 0.5, 0.919], ["As", "1b", 0.7856, 0.5, 0.2218]]}}, "notes_on_the_results": {"notes": ["Through its 5 As, Zr1 shares edges with 4 Zr, 2 Ni and 4 Pd, and corners with 4 Zr (Zr–As–Zr 132 to 133°), 4 Ti, 6 Ni and 2 Pd. Through its 5 As, Zr2 shares edges with 4 Zr, 2 Ti, 2 Ni and 4 Pd, and corners with 4 Zr (Zr–As–Zr 132 to 133°), 6 Ni and 2 Pd. Through its 5 As, Ti shares edges with 2 Zr, 2 Ti, 4 Ni and 2 Pd, and corners with 4 Zr, 2 Ni and 6 Pd. Through its 4 As, Ni1 shares edges with 2 Zr, 2 Ti and 2 Pd, and corners with 6 Zr, 4 Ni (Ni–As–Ni 108 to 128°) and 4 Pd. Through its 4 As, Ni2 shares edges with 2 Zr, 2 Ti and 2 Pd, and corners with 6 Zr, 2 Ti, 4 Ni (Ni–As–Ni 111 to 128°) and 4 Pd. Through its 4 As, each Pd shares edges with 4 Zr, 1 Ti and 2 Ni, and corners with 2 Zr, 3 Ti, 4 Ni and 4 Pd (Pd–As–Pd 97 to 115°).", "No lower state came from starting with parallel or opposed spins.", "It has no gap, as the valence and conduction bands overlap, by at least 0.25 eV."]}, "run_times": {"relaxation_and_ground_state": ["The learned potential PET-OMat, first guess at the structure, which DFT may not use (11 atoms): 11 s on 4 vCPUs (Intel Xeon).", "r²SCAN single point, 4 runs (11 atoms): from 18 s (48 k-points, spin-polarised) to 24 s (168 k-points, light settings) on 4 vCPUs (Intel Xeon), summing to 85 s.", "r²SCAN single point, 8 runs: from 16 s (11 atoms, 168 k-points, spin-polarised, light settings) to 60 s (22 atoms, 96 k-points, spin-polarised, light settings) on 16 vCPUs (Intel Xeon), summing to 4.6 min.", "r²SCAN relaxation (11 atoms, 210 k-points, 5 steps): 22 s on 16 vCPUs (Intel Xeon).", "r²SCAN single point with band energies, 3 runs (11 atoms, 240 k-points): from 25 s (bands at 45 k-points) to 97 s (bands at 1,110 k-points) on 16 vCPUs (Intel Xeon), summing to 2.8 min.", "r²SCAN single point with band energies (11 atoms, 240 k-points, bands at 20 k-points): 40 s on 4 vCPUs (Intel Xeon).", "Together these used 2.2 vCPU-hours."]}}